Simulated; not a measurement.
{"formula": "BaNdSn2S6", "space_group": "Pmc2_1", "property": "surface energy and band edges", "of": {"face": "(0 1 1)", "terminations": ["1.5 S (out of 2 S), with S at 0.52 Å beneath it as cut", "0.5 S (out of 2 S), with 2 S at 0.30 Å and S at 0.45 Å beneath it as cut"]}, "method": {"name": "r²SCAN on a slab, with HSE06 for the band edges that are marked so", "program": "our DFT code", "known_error": "We haven't tested such a face's values against measurement."}, "notes": ["The surface stress is rough: in our test on one face of a metal, it went from 0.8 to 1.9 N/m with the mesh and the thickness.", "The cut shares one plane's atoms unevenly between the two sides, and a face that ends in a whole plane can have very different values.", "The slab's two sides differ, so its energy and stress are their means, and any pair of numbers is in the order of the terminations.", "The slab is bare and stoichiometric. A learned potential (PET-OMat) chose its cut and starting positions, from which r²SCAN relaxed it, with its middle held. A reconstruction may have been missed.", "The values leave out spin–orbit coupling.", "The remaining notes are on the crystal's structure and ground state.", "Nd is calculated as trivalent, with its 4f electrons held in the core, so their moment and levels are left out. Its PAW file is pslibrary's, regenerated with an added f projector that was set by agreement with VASP.", "The ground state's values with spin–orbit coupling are our DFT code's without it, plus the changes that VASP finds in r²SCAN, since our DFT code can't add it with our PAW files that hold 4f electrons in the core."], "caution": "Some of these results are doubtful; see the notes after them.", "structure": {"cell": {"a": 4.021, "b": 20.205, "c": 12.032}, "sites": [["Ba", "2a", 0, 0.0792, 0], ["Ba", "2a", 0, 0.3644, 0.4365], ["Nd", "2a", 0, 0.1216, 0.365], ["Nd", "2a", 0, 0.4197, 0.059], ["Sn", "2a", 0, 0.2517, 0.776], ["Sn", "2b", 0.5, 0.0901, 0.6748], ["Sn", "2b", 0.5, 0.2496, 0.1852], ["Sn", "2b", 0.5, 0.4238, 0.7349], ["S", "2a", 0, 0.0149, 0.7397], ["S", "2a", 0, 0.1653, 0.6028], ["S", "2a", 0, 0.2582, 0.0645], ["S", "2a", 0, 0.4924, 0.78], ["S", "2b", 0.5, 0.043, 0.4779], ["S", "2b", 0.5, 0.1228, 0.1875], ["S", "2b", 0.5, 0.1593, 0.8472], ["S", "2b", 0.5, 0.2317, 0.3867], ["S", "2b", 0.5, 0.3181, 0.6357], ["S", "2b", 0.5, 0.3639, 0.9157], ["S", "2b", 0.5, 0.3726, 0.2206], ["S", "2b", 0.5, 0.4761, 0.539]], "relaxed_in": "r²SCAN", "starting_structure": "a measured one from the Crystallography Open Database", "slab": {"atoms": 160, "thickness_A": 20.7, "surface_cell": {"a": 4.02, "b": 47.03, "gamma": 90.0}}}, "values": {"mean_surface_energy_J_per_m2": 0.61, "ionisation_energy_eV": null, "electron_affinity_eV": null, "mean_tensile_surface_stress_averaged_over_directions_N_per_m": 0.2, "outer_atoms_move_out_from_slab_middle_A": [{"S": {"least": -0.29, "greatest": 0.41}}, {"S": -0.65}]}, "ground_state": {"method": "r²SCAN", "program": "our DFT code", "energy_above_hull_meV_per_atom": 0, "magnetic_order_without_4f_moments": "none"}, "notes_on_the_results": {"notes": ["Once relaxed, the slab seems to have an electric field inside, which tilts its levels from one face to the other. So its levels are unreliable, and aren't given as values.", "Relaxing forms new S–S bonds of 2.11 Å.", "It moves S atoms by up to 1.5 Å, so the values are of a face that has rearranged, and may no longer end as it was cut.", "The slab has no gap, because its faces have states of their own or charge passes between them. Moments or a larger reconstruction could open a gap and lower the energy.", "The cut breaks 7.4 Ba–S (3.15 to 3.70 Å), 5.3 Nd–S (2.88 to 3.26 Å) and 0.5 Sn–S (2.49 Å) bonds per nm², besides 1.1 Nd–S (3.66 Å) contacts, for the two new faces together.", "Another cut of this face, which the learned potential puts about as low or lower, wasn't calculated to the end or failed a check.", "The remaining notes are on the crystal's structure and ground state.", "At its size, the gap in r²SCAN is typically 20 to 40% too narrow, by our tests, and can be under half the real one."]}, "run_times": {"this_property": ["The learned potential PET-OMat, first guess at the structure, which DFT may not use (40 atoms): 9 s on 4 vCPUs (AMD EPYC).", "The learned potential PET-OMat, screening and relaxations of candidate slabs, 6 runs: from 7 s (at most 128 atoms) to 10 min (at most 128 atoms, 12 faces) on 16 vCPUs (AMD EPYC), summing to 20 min.", "Our DFT code, r²SCAN relaxation in a fixed cell, 5 runs (cell with vacuum): from 27 s (40 atoms, 12 k-points, 6 steps) to 16 min (160 atoms, 9 k-points, 7 steps) on 16 vCPUs, summing to 32 min.", "Our DFT code, r²SCAN single point, 26 runs: from 36 s (40 atoms, 42 k-points) to 25 min (120 atoms, 28 k-points, cell with vacuum) on 16 vCPUs (Intel Xeon), summing to 2.7 h.", "Our DFT code, r²SCAN single point (40 atoms, 8 k-points, cell with vacuum): 77 s on 4 vCPUs (Intel Xeon).", "Our DFT code, r²SCAN single point, 4 runs (cell with vacuum): from 13 min (160 atoms, 28 k-points) to 32 min (240 atoms, 15 k-points) on 32 vCPUs (Intel Xeon), summing to 90 min.", "Our DFT code, r²SCAN single point with band energies, 2 runs: 32 s (40 atoms, 24 k-points, bands at 1 k-point) and 5.2 min (80 atoms, 21 k-points, bands at 21 k-points, cell with vacuum) on 16 vCPUs (Intel Xeon).", "Our DFT code, HSE06 single point, 2 runs: 3.7 min (40 atoms, 6 k-points) and 3.2 h (80 atoms, 5 k-points, cell with vacuum) on 32 vCPUs (Intel Xeon).", "Our DFT code, HSE06 single point (40 atoms, 8 k-points, cell with vacuum): 31 min on 16 vCPUs (Intel Xeon).", "Together these used 220 vCPU-hours.", "These runs were for 8 cuts of its faces together."]}}